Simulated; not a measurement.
{"formula": "Na2FeH2F8", "space_group": "C2/m", "property": "band gap", "method": {"name": "HSE06, without phonons or spin–orbit coupling", "program": "dft", "known_error": "In our tests on 44 magnetic insulators of 3d metals, HSE06 missed the measured gap, mostly an edge of absorption, by 0.7 eV on average, and was usually too wide."}, "notes": ["The least direct gap is taken within one spin.", "Excitations within a partly filled d shell can absorb light far below this gap.", "Coordinates of k are in the reciprocal axes of the conventional cell.", "The remaining notes are on the crystal's structure and ground state.", "r²SCAN+U can choose the wrong magnetic order, or give one to a crystal that really has none."], "caution": "The crystal's structure or ground state is in some doubt; see the notes after the results.", "structure": {"cell": {"a": 7.413, "b": 7.777, "c": 5.422, "beta": 115.45}, "sites": [["Na", "4g", 0, 0.2604, 0], ["Fe", "2c", 0, 0, 0.5], ["H", "4i", 0.3414, 0, 0.2691], ["F", "4i", 0.1467, 0, 0.2708], ["F", "4i", 0.457, 0, 0.2273], ["F", "8j", 0.158, 0.1624, 0.7199]], "relaxed_in": "r²SCAN+U (U = 2.5 eV on Fe)", "starting_structure": "a calculated one, made by putting other elements into a structure from the Materials Project or the Crystallography Open Database and relaxing it with the learned potential PET-OMat"}, "values": {"band_gap_eV": 2.66, "gap_type": "indirect", "valence_top_at": "zone-boundary point k = (0, 0, 0.5)", "conduction_bottom_at": "zone-boundary point k = (1, 0, −0.5)", "least_direct_gap_eV": 2.77, "least_direct_gap_at": "Γ", "sizes_of_the_largest_moments_within_atomic_spheres_μB": {"Fe": 3.28, "F": 0.1}}, "ground_state": {"method": "r²SCAN+U", "program": "dft", "energy_above_hull_meV_per_atom": 0, "band_gap_eV": 1.13, "magnetic_order": "ferromagnetic", "kind_of_order_is_decided_in_this_method": false}, "notes_on_the_results": {"notes": ["Both edges belong to the majority spin.", "The remaining notes are on the crystal's structure and ground state.", "The magnetic order is undecided, since the lowest states are too close to rank with confidence.", "The gap depends on the order: in r²SCAN+U and on the same k-points, another state, with opposed spins and no net moment, has a gap that is 0.09 eV wider."]}, "run_times": {"this_property": ["HSE06 single point with band energies (13 atoms, 48 k-points, bands at 6 k-points, spin-polarised): 22 s on 16 vCPUs (AMD EPYC)."]}}